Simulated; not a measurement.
{"formula": "PbWO4", "space_group": "I4_1/a", "property": "an error bar on a formation energy", "method": {"name": "BEEF-vdW's ensemble, starting from the crystal as relaxed in r²SCAN", "program": "VASP 6.6.1", "settings": {"compare": "elements"}, "run_in": "BEEF-vdW", "as_run": ["Energies in BEEF-vdW, by VASP. Each spread is one standard deviation over its ensemble of functionals, with the structures and densities held.", "The crystal was relaxed again in BEEF-vdW, without spin, as its ground state had no moments, and its volume grew by 6.3%."], "by_quantity": ["formation energy: BEEF-vdW, with its ensemble's spread"], "in_general": "The crystal, its elements and competing phases are relaxed in BEEF-vdW, a trained functional with an ensemble of variants (Wellendorff et al., 2012). Of our 124 nonmagnetic compounds, 65% had a measured enthalpy within one spread. BEEF-vdW's formation enthalpies were 0.18 eV per atom too shallow for insulators, 0.12 for carbides, nitrides and borides, and about right for intermetallics. The spread misses errors that all variants share, as in NiO. VASP gives the energies, their parts, forces and stresses, and ASE makes the ensemble's members from the parts. Our own scripts step the structures to their minima, take differences between phases, and work out the members' spread and shares."}, "notes": ["Energies in BEEF-vdW, by VASP. Each spread is one standard deviation over its ensemble of functionals, with the structures and densities held.", "It wasn't set against any competing phase."], "values": {"formation_energy_in_BEEF-vdW_in_eV_per_atom": -1.984, "spread_of_the_formation_energy_over_BEEF-vdW's_ensemble_in_eV_per_atom": 0.229}, "structure": {"origin_choice": 2, "cell": {"a": 5.482, "c": 12.029}, "sites": [["Pb", "4a", 0, 0.25, 0.125], ["W", "4b", 0, 0.25, 0.625], ["O", "16f", 0.1412, 0.0182, 0.7073]], "relaxed_in": "r²SCAN", "starting_structure": "a measured one from the Crystallography Open Database"}, "notes_on_the_results": {"notes": ["The crystal was relaxed again in BEEF-vdW, without spin, as its ground state had no moments, and its volume grew by 6.3%.", "Formation energy: −1.984 eV per atom, with a spread of 0.229, from fcc Pb (space group Fm-3m), bcc W (space group Im-3m) and O₂ molecules."], "on_the_method": {"uncertainty_of_the_calculation": {"formation energy": "0.23 eV per atom"}}}, "run_times": {"this_calculation": ["VASP, BEEF-vdW single point (12 atoms, 32 k-points, light settings): 54 s on 16 vCPUs (AMD EPYC).", "The learned potential PET-OMat, finite-difference Hessian to precondition DFT's relaxation, 2 runs (12 atoms): 9 to 14 s each on 4 vCPUs (AMD EPYC).", "VASP, BEEF-vdW relaxation, 2 runs (12 atoms): 3.0 min (32 k-points, 5 steps) and 6.6 min (128 k-points, 3 steps) on 16 vCPUs (AMD EPYC).", "VASP, BEEF-vdW single point with its error ensemble, 4 runs: from 15 s (1 atom, 15×15×15 k-mesh) to 4.4 min (2 atoms, 1 k-point, spin-polarised) on 16 vCPUs, summing to 7.7 min.", "Together these used 4.9 vCPU-hours."]}}